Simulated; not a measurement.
{"formula": "InGa2As3", "space_group": "Cc", "property": "point defect", "of": {"defect": "Mg on In's site"}, "method": {"name": "DD-RSH-CAM supercell at one k-point, with the atoms held where r²SCAN+rVV10 left them after a search in PBEsol, and corrected for its size", "program": "VASP 6.6.1, with our DFT code for the band gap and the permittivities, and pydefect 0.10.1 for the correction", "known_error": "Four deep acceptors' levels were 0.4 to 1.2 eV deeper than measured."}, "notes": ["Charges from +1 to −1 were calculated, in a supercell of 48 atoms whose images lie 10.8 Å apart. There, at one mean-value k-point, away from Γ, VASP relaxed seven defect structures with PBEsol, and then, with r²SCAN+rVV10, the best at each charge that the defect held. A relaxation stops, often at its first step in the second functional, once it is predicted to gain under 4 meV more in the first or 8 meV in the second, and that gain is counted. One that runs out of steps may have up to 50 meV left. The size correction (after Kumagai and Oba) uses a static permittivity of 14.3 to 14.4 by axis.", "Only the nearest neighbours are listed, so longer bonds may be left out.", "A shallow level's depth isn't the hybrid's own, since the model takes its mass and permittivity from the study in r²SCAN."], "caution": "Some of these results are doubtful; see the notes after them.", "structure": {"cell": {"a": 7.085, "b": 12.295, "c": 7.073, "beta": 109.27}, "sites": [["In", "4a", 0, 0.086, 0], ["Ga", "4a", 0.0003, 0.417, -0.0001], ["Ga", "4a", 0.4992, 0.246, -0.0006], ["As", "4a", 0.364, 0.4071, 0.1102], ["As", "4a", 0.3675, 0.2399, 0.6302], ["As", "4a", 0.3918, 0.0817, 0.1321]], "relaxed_in": "r²SCAN+rVV10", "starting_structure": "a calculated one from the Alexandria database"}, "values": {"host_band_gap_eV": 1.15, "stable_charges": [0, -1], "transition_levels": [{"charges": "0/-1", "above_valence_band_eV": 0.02, "below_conduction_band_eV": 1.13, "kind": "shallow acceptor"}]}, "ground_state": {"method": "r²SCAN+rVV10", "program": "our DFT code", "energy_above_hull_meV_per_atom": 11, "magnetic_order": "none"}, "notes_on_the_results": {"notes": ["VASP then ran DD-RSH-CAM on two of the defect's structures and on the perfect cell, with the atoms held. Those are the states that were stable in r²SCAN or might become so, and the hybrid hasn't tested any other charge. The valence-band top is the perfect cell's highest level, moved by r²SCAN's step from its k-point to the true top, and the gap of 1.2 eV is DD-RSH-CAM's by our DFT code. DD-RSH-CAM's share of exact exchange falls from 100% at short range to 8% at long range, which is the inverse of the crystal's electronic permittivity, and is half way between at 0.4 Å.", "As the Fermi level rises through the gap, the defect's charge goes from 0 to −1. (0/−1) is shallow: no deeper state of its hole was found, and a hydrogen-like model with a calculated band mass of 0.29 free-electron masses binds it by roughly 0.019 eV. No positive state was found to be stable in the gap.", "Counting from the valence-band top, the study from r²SCAN+rVV10's energies, in HSE06's gap of 1.0 eV, has (0/−1) shallow, about 0.019 eV from the valence-band top by a hydrogen-like model.", "At a charge of −1, it has 4 As at 2.55 Å, where In had 4 As at 2.62 Å.", "In DD-RSH-CAM some of the charge is in a band at a charge of 0, so that state is left out.", "These further numbers aren't settled. A state at a charge of 0 isn't counted, since some of the charge is in a band. If it is counted, then by DD-RSH-CAM's own states, at 0 and −1, (0/−1) lies 0.21 eV above the valence-band top. The energy of so spread a hole depends on the cell. At its one k-point, the perfect crystal's highest filled level lies 0.11 eV below the valence-band top, and the hole gains up to 0.15 eV by exchange with itself.", "The remaining notes are on the crystal's structure and ground state.", "At its size, the gap in r²SCAN+rVV10 is typically 20 to 40% too narrow, by our tests, and can be under half the real one."]}, "run_times": {"this_property": ["Our DFT code, r²SCAN DFPT permittivity and Born charges with their ground state (12 atoms, 135 k-points, further k-points of its own for the field's response): 2.9 min on 16 vCPUs (AMD EPYC).", "Our DFT code, RPA@r²SCAN dielectric matrix at one q-point with its ground state (12 atoms, 3 k-points, 1,213 empty bands, 150 eV screening cutoff): 49 s on 16 vCPUs (AMD EPYC).", "Our DFT code, DD-RSH-CAM single point (12 atoms, 4×4×4 k-mesh): 4.7 min on 16 vCPUs (AMD EPYC).", "Our DFT code, DD-RSH-CAM's screened stand-in single point with band energies (12 atoms, 4×4×4 k-mesh, bands at 2 k-points): 5.9 min on 16 vCPUs (AMD EPYC).", "Our DFT code, r²SCAN single point, 2 runs (12 atoms): 11 s (36 k-points) and 29 s (135 k-points) on 4 vCPUs (AMD EPYC).", "Our DFT code, r²SCAN single point with band energies (12 atoms, 100 k-points, bands at 150 k-points): 32 s on 16 vCPUs (AMD EPYC).", "Our DFT code, r²SCAN single point with band energies, 2 runs (12 atoms): 19 s (4×4×4 k-mesh, bands at 4 k-points) and 25 s (100 k-points, bands at 5 k-points) on 4 vCPUs (AMD EPYC).", "Our DFT code, HSE06 single point with band energies (12 atoms, 4×4×4 k-mesh, bands at 2 k-points): 3.1 min on 16 vCPUs (AMD EPYC).", "Our DFT code, r²SCAN DFPT Γ-point phonons, permittivity and Born charges with their ground state (12 atoms, 135 k-points, further k-points of its own for the field's response): 3.8 min on 16 vCPUs (AMD EPYC).", "pydefect, finite-size charge corrections, 7 runs: 2 to 3 s each on 4 vCPUs (AMD EPYC), summing to 17 s.", "Its runs, timed or not, include those on the perfect crystal, and the semilocal search for the defect's structures."]}}